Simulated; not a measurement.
{"formula": "ZrTi2Ni2Pd2As4", "space_group": "Pm", "property": "Bader charges", "method": {"name": "r²SCAN, with Bader's analysis of the density", "program": "our DFT code", "known_error": "In our tests on over 100 crystals, our DFT code's and VASP's mean charges of an element differed by 0.01 e in the median, and by about 0.3 e at most, in perchlorates, where our DFT code's match a calculation with all the electrons."}, "notes": ["Sites are numbered by element in the order of the structure's list, and are given only where an element's atoms differ by 0.05 e or more.", "A Bader charge is not an oxidation state: in a salt it's usually smaller, and in an alloy it also counts how the atoms share the space.", "Our own script averages the atoms' charges, and gives any maximum of the density on a bond between two like atoms of a non-metal or metalloid to those atoms.", "Electrons between the atoms, as in an electride, count as an atom's unless the density has a maximum there."], "values": {"mean_charges_e": {"Zr": 1.67, "Ti": 1.46, "Ni": -0.08, "Pd": -0.58, "As": -0.81}, "charges_of_unlike_sites_e": {"Ni1": -0.13, "Ni2": -0.04, "Pd1": -0.56, "Pd2": -0.61, "As1": -0.74, "As2": -0.68, "As3": -0.83, "As4": -1.01}, "mean_basin_volumes_Å3": {"Zr": 13.6, "Ti": 10.5, "Ni": 12.8, "Pd": 17.7, "As": 20.5}}, "structure": {"cell": {"a": 6.439, "b": 3.801, "c": 7.254, "beta": 90.36}, "sites": [["Zr", "1a", 0, 0, 0], ["Ti", "1a", 0.4931, 0, 0.8487], ["Ti", "1b", 0.5549, 0.5, 0.4789], ["Ni", "1a", 0.4107, 0, 0.2279], ["Ni", "1a", 0.8869, 0, 0.6231], ["Pd", "1b", 0.1792, 0.5, 0.7289], ["Pd", "1b", 0.6702, 0.5, 0.1083], ["As", "1a", 0.279, 0, 0.5283], ["As", "1a", 0.794, 0, 0.3172], ["As", "1b", 0.2819, 0.5, 0.073], ["As", "1b", 0.7731, 0.5, 0.7786]], "relaxed_in": "r²SCAN", "starting_structure": "a calculated one from the Open Quantum Materials Database"}, "ground_state": {"method": "r²SCAN", "program": "our DFT code", "energy_above_hull_meV_per_atom": 42, "magnetic_order": "none"}, "run_times": {"this_property": ["Our DFT code, r²SCAN single point with Bader charges (11 atoms, 500 k-points): 51 s on 16 vCPUs (Intel Xeon)."]}}